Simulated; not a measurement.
{"fragment": "Al(CH3)2F", "formula": "AlC2H6F", "face": "RuAl(110)", "about": "Part of a network of reactions for the thermal atomic layer deposition of RuAl on itself. The slab was cut from the crystal at rev-vdW-DF2's lattice (a = 2.993 Å), and is 6.3 Å thick, with its lowest 50% of atoms held and Al and Ru outermost. In rev-vdW-DF2 its surface energy is 42% above that of the lowest face that was tried, (100), at chemical potentials midway between those of the film's equilibria with its two neighbouring solids. In rev-vdW-DF2's tests of this slab with Cl, CO and an adatom, a finer k-mesh than the energies' moved an energy of adsorption by up to 0.007 eV (0.4%), a wider cell (where the site was the same) by 0.01 eV (0.6%), and more held layers by 0.05 eV (2.7%), where the percentages are of those energies' mean size. The clean slab has no moment in rev-vdW-DF2, but r²SCAN+rVV10 has a magnetic state that is 1 meV an atom lower, which isn't used.", "method": "Plane-wave PAW DFT. rev-vdW-DF2 made the structures and vibrations, from starts that learned potentials proposed, and r²SCAN+rVV10, optB88-vdW and RPBE are single points on those structures. optB88-vdW is close kin to rev-vdW-DF2, so their agreement shows little, and RPBE has no dispersion, so it binds large fragments too weakly. A star marks what is adsorbed. Each fragment is alone in its cell on a clean face, where a film that grows is crowded and rough. Energies are electronic, with no zero-point energy unless they say so. The slab is Al32Ru32, with its lowest 32 atoms held, in a cell of 1.01 nm² by 25 Å, with a dipole correction. Its k-mesh is 2×2 shifted for structures and 3×3 for energies, which are extrapolated from a Gaussian smearing of 0.2 eV. Each energy had a search for lower electronic states. rev-vdW-DF2's also tested for a magnet, and the other methods have spin only where it found one. Free molecules and solids were relaxed in rev-vdW-DF2 too, in cells and meshes of their own, and each method has one cutoff for them and the slab. Atoms count as bonded within 1.22 times the sum of their covalent radii plus 0.1 Å, and hollows of different stacking aren't told apart. Wavenumbers are with the slab held still, so by the reduced mass the stretch of a bond to one of its atoms is too low, by up to about half where that atom is much the lighter.", "search": "The learned potential PET-MAD relaxed 112 starts, which were made by docking it at random sites. It then tried 64 changes to the lowest. Another learned potential relaxed 144 more starts. DFT relaxed 5 of the proposed structures.", "known_errors": ["Against 9 binding energies of H, O and small molecules on Ru, Rh and Ir, derived from measurements, the mean absolute error was 0.33 eV (29% of the mean size) in rev-vdW-DF2, 0.49 (43%) in r²SCAN+rVV10, 0.33 (29%) in optB88-vdW and 0.29 (25%) in RPBE. In rev-vdW-DF2, all of them were too strong. RPBE's error is mostly that of NH₃ and two alkanes, which it binds too weakly or not at all. In rev-vdW-DF2, 7 differences between them of over 0.2 eV (0.61 on average) were 25% off, and 100% had the right sign. So rev-vdW-DF2 missed our pass mark (0.2 eV and 25%, with differences under 50% off and 85% right in sign). Trends between faces are barely tested. No measured case had a halogen, a precursor or a large ligand, or was on Mo or a compound.", "In all 26 whole reactions that were checked against tabulated enthalpies (of metal halides, carbonyls and RuO₄), all four methods put the way from the gaseous precursor to the film too far uphill, by a mean 1.6 to 1.9 eV a molecule (47% to 57% of the mean size). Their spread doesn't show this error, and how it's shared among the steps is unknown.", "A random 75 early fragments were searched again, about three times as hard and from another seed. In rev-vdW-DF2 that found a state over 0.1 eV lower (3% of a mean formation energy) in 6 of them, by at most 0.8 eV. The larger ones among them had had about 50 to 65 starts on PET-MAD, where later ones have 112."], "first_starts_that_became_something_else_on_PET-MAD": {"Al(CH3)F* + CH3*": 4}, "adsorption_energy_eV": {"reaction": "Al(CH3)2F(g) → Al(CH3)2F*", "rev-vdW-DF2": -1.8, "r²SCAN+rVV10": -2.08, "optB88-vdW": -1.78, "RPBE": -0.8, "range": "1.28 eV, 79% of their mean size (0.30 eV without RPBE)", "signs": "agree"}, "formation_energy_eV": {"reaction": "Al(solid) + 2 CH4(g) + HF(g) → Al(CH3)2F* + 1.5 H2(g)", "rev-vdW-DF2": -1.9, "r²SCAN+rVV10": -2.07, "optB88-vdW": -2.11, "RPBE": -0.77, "range": "1.34 eV, 78% of their mean size (0.21 eV without RPBE)", "signs": "agree"}, "desorption": {"about": "Whole, by detailed balance with an ideal gas, assuming that every collision sticks with no barrier, on 15 sites a nm². It may react sooner. The adsorbate's atoms vibrate harmonically on a rigid slab, with imaginary modes and those under 50 cm⁻¹ raised to that, which understates the entropy of what is loosely bound.", "°C": [200, 300, 400], "rev-vdW-DF2_zero_point_change_on_adsorbing_eV": 0.02, "free_energy_of_adsorption_at_10_Pa_eV": {"rev-vdW-DF2": [-0.43, -0.15, 0.12], "r²SCAN+rVV10": [-0.71, -0.43, -0.15], "optB88-vdW": [-0.4, -0.12, 0.15], "RPBE": [0.57, 0.85, 1.12]}, "log10_rate_constant_per_s": {"rev-vdW-DF2": [-0.6, 2.6, 4.8], "r²SCAN+rVV10": [-3.5, 0.2, 2.7], "optB88-vdW": [-0.3, 2.8, 5.0], "RPBE": [10.1, 11.4, 12.3], "range": [13.6, 11.2, 9.6], "range_without_RPBE": [3.2, 2.6, 2.3]}}, "in_rev-vdW-DF2": {"bonded": "Al to 2 Al and 2 Ru; C to 1 Ru; F to 1 Al", "bonds_to_the_slab_Å": {"Al1–Ru(s)": [2.51, 2.62], "Al1–Al(s)": [2.74, 3.1], "C2–Ru(s)": [2.32], "F10–Al(s)": [1.97]}, "own_bonds_Å": {"Al1–C2": 2.17, "Al1–C6": 1.96, "Al1–F10": 1.83}, "bader_charge_e": 0.01, "bader_charges_e": {"Al1": 2.16, "C2": -0.54, "C6": -0.7, "F10": -0.95}, "work_function_eV": {"clean": 4.91, "with_it": 4.76}, "d_band_centre_of_the_bonded_atoms_when_clean_eV": -0.83, "largest_move_of_a_slab_atom_Å": 0.19, "wavenumbers_cm-1": "59 74 106 111 125 162 187 196 205 231 300 393 477 536 628 654 661 708 1167 1199 1379 1388 1400 1414 2849 2923 2927 2992 3003 3015", "poses_and_their_eV_above_it_on_the_structures_mesh": [["Al to 2 Al and 2 Ru; C to 1 Ru; F to 1 Al", 0.0], ["Al to 1 Al and 2 Ru; F to 1 Al", 0.09], ["Al to 1 Al and 2 Ru; C to 1 Ru (×2)", 0.1]], "structure_Å": "Al1 0.00 0.00 2.06; C2 1.01 1.89 2.40; H3 0.18 2.42 2.89; H4 1.82 2.62 2.27; H5 1.46 1.20 3.15; C6 -1.17 -0.25 3.62; H7 -0.58 -0.24 4.55; H8 -1.92 0.54 3.67; H9 -1.70 -1.21 3.57; F10 1.44 -1.13 2.09; Al(s) -1.85 1.36 -0.02; Al(s) 1.61 -1.08 0.13; Ru(s) -1.05 -1.12 -0.06; Ru(s) 0.73 1.44 0.14"}, "doubts": ["Some of these results are doubtful; see the notes after them."], "notes_on_the_results": {"doubts": ["In DFT 1 of its 5 starts didn't stay whole, and the lowest of those became Al(CH3)F* + CH3*, so this minimum may be a high and short-lived one, whose energy is no guide to how strongly the face binds it."]}, "run_times": ["a search for a fragment's poses with the learned potential PET-MAD (74 atoms): 351 s on 16 vCPUs (AMD EPYC).", "relaxations with a learned potential, and not DFT (74 atoms): 19 s on one shared H100.", "rev-vdW-DF2 relaxation of a slab, 6 runs (64 to 74 atoms): 22 to 224 s each on 16 vCPUs (AMD EPYC, Intel Xeon).", "rev-vdW-DF2 single point on a slab, with a search for lower electronic states, 4 runs (64 to 74 atoms): 15 to 615 s each on 16 vCPUs (AMD EPYC, Intel Xeon).", "r²SCAN+rVV10 single point on a slab, with a search for lower electronic states, 2 runs (64 to 74 atoms): 133 to 202 s each on 16 vCPUs (AMD EPYC, Intel Xeon).", "optB88-vdW single point on a slab, with a search for lower electronic states, 2 runs (64 to 74 atoms): 29 to 58 s each on 16 vCPUs (AMD EPYC).", "RPBE single point on a slab, with a search for lower electronic states, 2 runs (64 to 74 atoms): 22 to 24 s each on 16 vCPUs (AMD EPYC).", "rev-vdW-DF2 force constants of an adsorbate by finite differences in the DFT code, 2 runs (74 atoms): 415 to 1,243 s each on 16 vCPUs (Intel Xeon)."]}